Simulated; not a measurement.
{"formula": "C13H19N3O5", "space_group": "P2_1", "property": "refractive index and optical absorption", "method": {"name": "r²SCAN+rVV10 by independent particles, moved to HSE06's gap, without excitons, local fields, phonons or spin–orbit coupling", "program": "dft", "known_error": "In our tests on three crystals of molecules or rare-gas atoms the refractive index was 6 to 9% too high, partly because their relaxed cells are denser than the measured ones."}, "notes": ["Local fields, which are strong in a molecule or a molecular ion, would lower the index most along its bonds, and can halve the birefringence, though they hardly changed a carbonate's.", "The onsets rest on HSE06's gap, which is too narrow in such crystals, and leave out excitons, which lower a real edge and so take back much of that error, or reverse it. In our two tests, that gap lay 0.3 and 0.4 eV above the measured edge of absorption.", "Coordinates of k are in the reciprocal axes of the conventional cell.", "The remaining notes are on the crystal's structure and ground state.", "In a crystal of molecules, the gap in r²SCAN+rVV10 was typically 35 to 45% narrower than by G₀W₀ in our tests."], "values": {"refractive_index_at_long_wavelengths": 1.73, "electronic_permittivity": 3.0, "refractive_index_at_589_nm": 1.77, "refractive_index_at_589_nm_by_polarisation": {"along b": 1.65, "at 34° from a": 1.76, "at 29° from c": 1.9}, "birefringence_at_long_wavelengths": 0.215, "birefringence_at_589_nm": 0.249, "abbe_number": 23, "onset_of_direct_absorption_at_1_per_μm_eV": 4.2, "onset_above_band_gap_eV": 0.03, "onset_of_direct_absorption_at_10_per_μm_eV": 4.22, "direct_absorption_at_589_nm_per_μm": 0, "efficiency_of_an_ideal_solar_cell_0.5_μm_thick_by_direct_absorption_percent": 0.0}, "structure": {"cell": {"a": 5.677, "b": 7.917, "c": 14.778, "beta": 94.55}, "sites": [["C", "2a", -0.0014, -0.0058, 0.1445], ["C", "2a", -0.0064, 0.0125, 0.0511], ["C", "2a", 0.0042, 0.9003, 0.7554], ["C", "2a", 0.0827, 0.0172, 0.8351], ["C", "2a", 0.1654, 0.5, 0.3113], ["C", "2a", 0.1858, 0.9107, 0.1939], ["C", "2a", 0.1783, 0.9433, 1.0053], ["C", "2a", 0.1999, 0.7068, 0.6568], ["C", "2a", 0.2298, 0.9369, 0.9118], ["C", "2a", 0.3718, 0.8422, 0.1508], ["C", "2a", 0.3646, 0.858, 0.0567], ["C", "2a", 0.4339, 0.6654, 0.6189], ["C", "2a", 0.439, 0.8491, 0.9103], ["H", "2a", 0.0772, 0.5696, 0.1395], ["H", "2a", 0.0924, 0.2922, 0.2202], ["H", "2a", 0.0923, 0.9543, 0.5439], ["H", "2a", 0.1522, 0.5778, -0.0143], ["H", "2a", 0.1457, 0.5446, 0.82], ["H", "2a", 0.0849, 0.968, 0.4404], ["H", "2a", 0.1812, 0.8971, 0.2667], ["H", "2a", 0.1745, 0.1252, 0.8072], ["H", "2a", 0.178, 0.1848, 0.6198], ["H", "2a", 0.2885, 0.5961, 0.4888], ["H", "2a", 0.3377, 0.4334, 0.5644], ["H", "2a", 0.3624, 0.9069, 0.7199], ["H", "2a", 0.3354, 0.232, 0.9878], ["H", "2a", 0.4487, 0.1702, 0.6486], ["H", "2a", 0.4482, 0.1056, 0.3285], ["H", "2a", 0.4589, 0.3169, 0.1458], ["H", "2a", 0.5139, 0.7761, 0.189], ["H", "2a", 0.4368, 0.0191, 0.4823], ["H", "2a", 0.4802, 0.28, 0.4024], ["O", "2a", 0.0193, 0.6226, 0.6383], ["O", "2a", 0.0879, 0.56, 0.3822], ["O", "2a", 0.1705, 0.9111, 0.4919], ["O", "2a", 0.3285, 0.2433, 0.6172], ["O", "2a", 0.372, 0.5206, 0.2889], ["N", "2a", 0.209, 0.8388, 0.7131], ["N", "2a", 0.3997, 0.5488, 0.5416], ["N", "2a", 0.4826, 0.3009, 0.0035]], "relaxed_in": "r²SCAN+rVV10", "starting_structure": "a measured one from the Crystallography Open Database"}, "ground_state": {"method": "r²SCAN+rVV10", "program": "dft", "energy_above_hull_meV_per_atom": 123, "magnetic_order": "none"}, "notes_on_the_results": {"notes": ["Every transition is moved up by 0.73 eV, which makes the least direct gap 4.20 eV, as in HSE06. The band gap in HSE06 is 4.17 eV, and without phonons nothing is absorbed between the two.", "The transition across r²SCAN+rVV10's least direct gap, at a point near k = (0.07, 0, 0.07), is weak: its Kane energy 2|p|²/m is 0.59 eV, as a mean over polarisations. The first transition at that point whose mean Kane energy is 1 eV or more lies 0.82 eV higher. But absorption is strong just above that gap, so the transition across the least direct gap doesn't describe the edge.", "Some polarisation reaches 1 per μm at 4.20 eV, and at 4.75 eV all of them do, a spread of 0.55 eV. The first polarisation lies perpendicular to the bc plane and the last at 28° from c, 62° apart.", "Up to 11 eV, the mean ε₂, smoothed by 0.1 eV, has peaks of 1.5 at 4.5 eV, 4.2 at 5.2 eV, 2.2 at 6.2 eV and 2.3 at 7.4 eV.", "The remaining notes are on the crystal's structure and ground state.", "Its volume ends 7% smaller than in the measured structure from which it began. The calculation leaves out thermal and zero-point expansion."]}, "run_times": {"this_property": ["HSE06 single point with band energies (80 atoms, 18 k-points, bands at 8 k-points): 69 s on 32 vCPUs (Intel Xeon).", "r²SCAN+rVV10 single point with independent-particle optics (80 atoms, 30 k-points, 290 bands, k·p interpolation between the k-points): 71 s on 16 vCPUs (AMD EPYC).", "r²SCAN+rVV10 single point with independent-particle optics (80 atoms, 30 k-points, 1 k-point for the optics, 107 empty bands): 35 s on 16 vCPUs (AMD EPYC).", "Together these used 65 vCPU-minutes."]}}